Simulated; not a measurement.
{"formula": "BaCaPt10", "space_group": "Pmmm", "property": "relaxed structure and formation energy", "method": {"name": "r²SCAN", "program": "our DFT code", "known_error": "On alloys and other crystals with few anions or none in our tests, it missed measured formation enthalpies by 0.05 eV per atom and volumes by 1.5% on average. Its competing phases and elements may have used any of our builds. Put on one zero, their energies agreed within 0.13 meV per atom in nine of ten, but about one magnetic run in fifty ended in another state."}, "notes": ["A learned potential took the relaxation's first steps, and DFT finished it. No distortion of lower symmetry was looked for, except any that an order of spins or orbitals brings, so the crystal may be unstable against one.", "The values with spin–orbit coupling rest on a further run, with no atom moved. All the others leave it out. In our tests on six compounds, our DFT code and VASP differed by 0.01 eV per atom on average in the coupling's effect on the formation energy.", "The hull is built from a list of measured and predicted phases of these elements, in the same method. Most of those were relaxed by a learned potential and then loosely by DFT, which in a few left the potential's cell as it was.", "In our tests the cohesive energies of 22 transition metals missed by 0.4 eV per atom on average, and a compound carries its elements' errors in proportion.", "The states at the Fermi level are averaged over about 0.1 eV.", "A label such as Pt1 counts that element's sites, in the structure's order.", "The formation energy is relative to bcc Ba, fcc Ca and fcc Pt.", "Our list of phases has no other structure of this formula, so none was compared."], "values": {"formation_energy_eV_per_atom": -0.572, "energy_above_hull_meV_per_atom": 5, "cohesive_energy_eV_per_atom": 5.65, "band_gap_eV": 0.0, "states_at_fermi_level_per_eV_per_atom": 0.54, "unenhanced_sommerfeld_coefficient_mJ_per_K2_per_mol_of_atoms": 1.28, "density_g_per_cm3": 15.69, "volume_Å3_per_atom": 18.77, "magnetic_order": "none", "formation_energy_with_spin_orbit_eV_per_atom": -0.545, "band_gap_with_spin_orbit_eV": 0.0, "states_at_fermi_level_with_spin_orbit_per_eV_per_atom": 0.53, "dimensions_of_bonding": 3, "is_polar": false, "nearest_neighbours_Å": {"Pt–Pt": 2.65, "Ca–Pt": 3.07, "Ba–Pt": 3.2}, "neighbours": {"Ba": "18 Pt at 3.20 to 3.54 Å", "Ca": "18 Pt at 3.07 to 3.49 Å", "Pt1": "8 Pt (4 at 2.65 and 4 at 2.69 Å) and 4 Ca at 3.49 Å [distorted icosahedron]", "Pt2": "8 Pt (4 at 2.74 and 4 at 2.77 Å) and 4 Ba at 3.49 Å [icosahedron]", "Pt3": "9 Pt (6 at 2.65 to 2.70 and 3 at 3.02 to 3.14 Å), 2 Ca at 3.12 Å and 1 Ba at 3.22 Å", "Pt4": "9 Pt (6 at 2.67 to 2.74 and 3 at 3.14 to 3.33 Å), 1 Ca at 3.07 Å and 2 Ba at 3.20 Å", "Pt5": "8 Pt at 2.67 to 2.77 Å, 2 Ca at 3.45 Å and 2 Ba at 3.54 Å [icosahedron]"}, "lowest_mixture_of_other_formulas": [{"formula": "BaPt5", "space_group": "P6/mmm", "share_of_atoms": 0.5, "formation_energy_eV_per_atom": -0.566, "structure_is_from": "the Materials Project"}, {"formula": "CaPt5", "space_group": "P6/mmm", "share_of_atoms": 0.5, "formation_energy_eV_per_atom": -0.589, "structure_is_from": "the Materials Project"}], "energy_above_that_mixture_meV_per_atom": 5}, "structure": {"cell": {"a": 4.357, "b": 5.458, "c": 9.469}, "sites": [["Ba", "1a", 0, 0, 0], ["Ca", "1g", 0, 0.5, 0.5], ["Pt", "1d", 0.5, 0, 0.5], ["Pt", "1f", 0.5, 0.5, 0], ["Pt", "2q", 0, 0, 0.3404], ["Pt", "2r", 0, 0.5, 0.176], ["Pt", "4v", 0.5, 0.2521, 0.2558]], "relaxed_in": "r²SCAN", "before_relaxation": {"source": "a calculated one from the Alexandria database", "space_group": "Pmmm", "cell": {"a": 4.394, "b": 5.517, "c": 9.518}, "sites": [["Ba", "1a", 0, 0, 0], ["Ca", "1g", 0, 0.5, 0.5], ["Pt", "1d", 0.5, 0, 0.5], ["Pt", "1f", 0.5, 0.5, 0], ["Pt", "2q", 0, 0, 0.3414], ["Pt", "2r", 0, 0.5, 0.176], ["Pt", "4v", 0.5, 0.252, 0.2555]]}}, "notes_on_the_results": {"notes": ["The relaxed crystal is itself among the listed phases, one from Alexandria.", "No lower state came from starting with parallel spins."]}, "run_times": {"relaxation_and_ground_state": ["The learned potential PET-MAD, first guess at the structure, which DFT may not use (12 atoms): 11 s on 4 vCPUs (AMD EPYC).", "Our DFT code, r²SCAN single point, 5 runs (12 atoms): from 14 s (144 k-points, light settings) to 34 s (392 k-points) on 4 vCPUs (AMD EPYC), summing to 1.9 min.", "Our DFT code, r²SCAN relaxation, 2 runs (12 atoms): 12 s (180 k-points, 5 steps) and 19 s (392 k-points, 4 steps) on 16 vCPUs (AMD EPYC).", "Our DFT code, r²SCAN single point with band energies (12 atoms, 210 k-points, bands at 192 k-points): 17 s on 16 vCPUs (AMD EPYC).", "Our DFT code, r²SCAN single point with density of states (12 atoms, 108 k-points, 864-point k-mesh for the density of states): 16 s on 16 vCPUs (AMD EPYC).", "Our DFT code, r²SCAN+SOC single point with density of states (12 atoms, 108 k-points, 864-point k-mesh for the density of states): 63 s on 16 vCPUs (AMD EPYC).", "Together these used 42 vCPU-minutes."]}}